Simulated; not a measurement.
{"formula": "La6Ag2ON", "space_group": "P2_1/c", "property": "relaxed structure and formation energy", "method": {"name": "r²SCAN+rVV10", "program": "dft"}, "notes": ["A learned potential took the relaxation's first steps, and DFT finished it. No distortion of lower symmetry was looked for, except any that an order of spins or orbitals brings, so the crystal may be unstable against one.", "The hull is built from a list of measured and predicted phases of these elements, in the same method. Most of those were relaxed by a learned potential and then loosely by DFT, which in a few left the potential's cell as it was.", "In our tests the cohesive energies of 22 transition metals missed by 0.4 eV per atom on average, and a compound carries its elements' errors in proportion.", "The states at the Fermi level are averaged over about 0.1 eV.", "A label such as La1 counts that element's sites, in the structure's order.", "Our list of phases has no other structure of this formula, so none was compared."], "values": {"formation_energy_eV_per_atom": -1.065, "energy_above_hull_meV_per_atom": 13, "cohesive_energy_eV_per_atom": 5.0, "band_gap_eV": 0.0, "states_at_fermi_level_per_eV_per_atom": 0.68, "unenhanced_sommerfeld_coefficient_mJ_per_K2_per_mol_of_atoms": 1.61, "density_g_per_cm3": 7.01, "volume_Å3_per_atom": 25.56, "magnetic_order": "none", "dimensions_of_bonding": 3, "is_polar": false, "nearest_neighbours_Å": {"La–N": 2.54, "La–O": 2.58, "La–Ag": 3.06}, "neighbours": {"La1": "1 N at 2.58 Å, 1 O at 2.58 Å (N–La–O 155°), 3 Ag (1 at 3.11, 1 at 3.26 and 1 at 3.63 Å) and 8 La at 3.60 to 3.72 Å", "La2": "1 N at 2.54 Å, 1 O at 2.61 Å (N–La–O 156°), 3 Ag (1 at 3.12, 1 at 3.26 and 1 at 3.63 Å) and 8 La at 3.58 to 3.71 Å", "La3": "1 N at 2.58 Å, 1 O at 2.63 Å (N–La–O 151°), 2 Ag at 3.06 and 3.29 Å and 8 La at 3.58 to 3.72 Å", "Ag": "8 La at 3.06 to 3.63 Å", "O": "6 La (2 at 2.58, 2 at 2.61 and 2 at 2.63 Å) [OLa₆ octahedron]", "N": "6 La (2 at 2.54 and 4 at 2.58 Å) [NLa₆ octahedron]"}, "lowest_mixture_of_other_formulas": [{"formula": "La2Ag", "space_group": "Pnma", "share_of_atoms": 0.6, "formation_energy_eV_per_atom": -0.167, "structure_is_by_analogy": true}, {"formula": "La2ON", "space_group": "R-3m", "share_of_atoms": 0.4, "formation_energy_eV_per_atom": -2.445, "structure_is_from": "Alexandria"}], "energy_above_that_mixture_meV_per_atom": 13}, "structure": {"cell": {"a": 6.977, "b": 7.268, "c": 12.25, "beta": 124.63}, "sites": [["La", "4e", 0.1717, 0.2179, 0.4562], ["La", "4e", 0.246, 0.7217, 0.4573], ["La", "4e", 0.3457, 0.0189, 0.2529], ["Ag", "4e", 0.2237, 0.0428, 0.7497], ["O", "2a", 0, 0, 0], ["N", "2d", 0.5, 0, 0.5]], "relaxed_in": "r²SCAN+rVV10", "before_relaxation": {"source": "a calculated one from the Alexandria database", "space_group": "P2_1/c", "cell": {"a": 7.009, "b": 7.325, "c": 12.323, "beta": 124.57}, "sites": [["La", "4e", 0.1714, 0.2148, 0.4591], ["La", "4e", 0.2527, 0.7196, 0.4597], ["La", "4e", 0.34, 0.0181, 0.2532], ["Ag", "4e", 0.2232, 0.0466, 0.7498], ["O", "2a", 0, 0, 0], ["N", "2d", 0.5, 0, 0.5]]}}, "notes_on_the_results": {"notes": ["The formation energy is relative to double hcp La, fcc Ag, O₂ molecules and N₂ molecules.", "The relaxed crystal is itself among the listed phases, one from Alexandria.", "No lower state came from starting with parallel or opposed spins."], "on_the_method": {"known_error": "On compounds with a large volume per atom in our tests, it missed measured formation enthalpies by 0.06 eV per atom and volumes by 1.7% on average. Its competing phases and elements may have used any of our builds. Put on one zero, their energies agreed within 0.13 meV per atom in nine of ten, but about one magnetic run in fifty ended in another state."}}, "run_times": {"relaxation_and_ground_state": ["The learned potential PET-MAD, first guess at the structure, which DFT may not use (20 atoms): 18 s on 4 vCPUs (AMD EPYC).", "r²SCAN+rVV10 single point, 14 runs (20 atoms): from 9 s (72 k-points, light settings) to 42 s (72 k-points, spin-polarised, light settings) on 16 vCPUs (AMD EPYC), summing to 6.2 min.", "r²SCAN+rVV10 relaxation (20 atoms, 72 k-points, 6 steps): 42 s on 16 vCPUs (Intel Xeon).", "r²SCAN+rVV10 single point with band energies (20 atoms, 96 k-points, bands at 160 k-points): 36 s on 16 vCPUs (AMD EPYC).", "Together these used 2.0 vCPU-hours."]}}